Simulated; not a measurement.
{"formula": "K3SbS4", "space_group": "Cmc2_1", "property": "relaxed structure and ground state", "method": {"name": "r²SCAN0", "program": "dft", "in_general": "The crystal is relaxed with density functional theory in a plane-wave PAW code, using r²SCAN0, a hybrid of r²SCAN with a quarter of exact exchange, with spin. DFT starts from a learned potential's guess (PET-MAD or PET-OMat) where that lies near the starting structure, and from the starting structure too where the guess goes far. A few collinear magnetic orders are tried wherever a moment survives, and the relaxation keeps the starting symmetry unless such an order lowers it. All this is at 0 K, for perfectly ordered crystals, without zero-point energy, spin–orbit coupling, a Hubbard U or long-range dispersion forces. Here r²SCAN relaxes each crystal first and searches its magnetic orders. r²SCAN0 then relaxes it again on a coarser k-mesh, and its energy is corrected to the usual mesh by the change that r²SCAN shows between the two. In HSE06, where we tested it, that leaves an error of about 2 meV per atom in an insulator, and up to 20 in a metal. Where both functionals give a crystal no moments and a gap of over 0.15 eV, and r²SCAN shows that the coarser mesh displaces its structure, that is corrected in the same way."}, "structure": {"cell": {"a": 10.705, "b": 11.367, "c": 7.704}, "sites": [["K", "4a", 0, 0.1972, 0], ["K", "8b", 0.2202, 0.4649, 0.0069], ["Sb", "4a", 0, 0.2571, 0.501], ["S", "4a", 0, 0.0742, 0.3632], ["S", "4a", 0, 0.407, 0.2938], ["S", "8b", 0.1773, 0.2736, 0.6744]], "relaxed_in": "r²SCAN0", "starting_structure": "a measured one from the Crystallography Open Database", "before_relaxation": {"space_group": "Cmc2_1", "cell": {"a": 10.712, "b": 11.289, "c": 7.705}, "sites": [["K", "4a", 0, 0.2007, 0], ["K", "8b", 0.2232, 0.4699, 0.0078], ["Sb", "4a", 0, 0.2547, 0.4996], ["S", "4a", 0, 0.071, 0.3553], ["S", "4a", 0, 0.4091, 0.2957], ["S", "8b", 0.1778, 0.2692, 0.6748]]}}, "values": {"volume_Å3_per_atom": 29.3, "density_g_per_cm3": 2.6, "formation_energy_eV_per_atom": -1.108, "band_gap_eV": 4.47, "least_direct_gap_eV": 4.47, "magnetic_order": "none"}, "measured": ["Measured at an unlisted temperature: a = 10.712 Å, b = 11.289 Å and c = 7.705 Å (Bensch and Dürichen, Zeitschrift für Kristallographie - New Crystal Structures 212, 95, 1997; COD 8103946). The relaxed volume is 0.6% larger. In the measured cell, the relaxed fractional coordinates put every atom within 0.07 Å of its measured place."], "notes_on_the_results": {"notes": ["Relaxed K₃SbS₄: space group Cmc2_1, 16 atoms in the primitive cell, 29.30 Å³ per atom, 2.60 g/cm³", "Neighbours: K1 has 7 S (5 at 3.13 to 3.29 and 2 at 3.72 Å). K2 has 6 S at 3.20 to 3.39 Å. Sb has 4 S at 2.33 Å [SbS₄ tetrahedron]. S1 has 1 Sb at 2.33 Å and 4 K (1 at 3.13, 2 at 3.22 and 1 at 3.26 Å). S2 has 1 Sb at 2.33 Å and 5 K (2 at 3.22, 1 at 3.29 and 2 at 3.30 Å). S3 has 1 Sb at 2.33 Å and 5 K at 3.20 to 3.72 Å. The shortest K–K distance is 3.85 Å and K–Sb 3.90 Å.", "Formation energy: −1.108 eV per atom, from bcc K (space group Im-3m), rhombohedral Sb (space group R-3m) and orthorhombic S₈ (space group Fddd).", "Magnetism: no moments.", "r²SCAN had relaxed the crystal to 29.45 Å³ per atom.", "Band gap (r²SCAN0): 4.47 eV, direct, at Γ. On this structure r²SCAN's gap is 2.83 eV, and direct."]}, "run_times": {"this_calculation": ["r²SCAN single point, 4 runs (16 atoms): from 8 s (3×3×3 k-mesh) to 18 s (96 k-points) on 4 vCPUs (AMD EPYC), summing to 60 s.", "r²SCAN relaxation (16 atoms, 3×3×3 k-mesh, 5 steps): 15 s on 16 vCPUs (AMD EPYC).", "r²SCAN0 relaxation (16 atoms, 3×3×3 k-mesh, 5 steps): 89 s on 16 vCPUs (Intel Xeon).", "r²SCAN single point with band energies (16 atoms, 3×3×3 k-mesh, bands at 49 k-points): 12 s on 16 vCPUs (Intel Xeon).", "r²SCAN single point with band energies (16 atoms, 3×3×3 k-mesh, bands at 4 k-points): 10 s on 4 vCPUs (AMD EPYC).", "r²SCAN0 single point with band energies (16 atoms, 3×3×3 k-mesh, bands at 1 k-point): 43 s on 16 vCPUs (AMD EPYC).", "Together these used 47 vCPU-minutes."]}}